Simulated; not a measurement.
{"formula": "Sc2Ag4In", "space_group": "R-3m", "property": "electric field gradients and quadrupole couplings", "method": {"name": "r²SCAN", "program": "dft", "known_error": "In our tests on 74 crystals, 83 quadrupole couplings of various elements lay typically 10% from the measured ones, and within 25% four times in five, though small ones can be far off."}, "notes": ["The gradients are for atoms at rest. Vzz is the tensor's principal value of largest size. A coupling is the size of eQVzz/h, for the isotope's tabulated quadrupole moment Q (Stone, IAEA, INDC(NDS)-0833, 2021). A site's number counts its element's sites in the structure's order.", "Spin–orbit coupling is left out, which can move the gradients at and beside In. In our tests it moved some heavy elements' by next to nothing, and Bi's in Bi₂Se₃ by over half."], "caution": "Some of these results are doubtful; see the notes after them.", "structure": {"cell": {"a": 4.785, "c": 20.387}, "sites": [["Sc", "6c", 0, 0, 0.279], ["Ag", "6c", 0, 0, 0.14], ["Ag", "6c", 0, 0, 0.4309], ["In", "3a", 0, 0, 0]], "relaxed_in": "r²SCAN", "starting_structure": "a calculated one from the Alexandria database"}, "values": {"sites": {"Sc": {"Vzz_1e21_V_per_m2": 0.31, "asymmetry": 0.0, "isotope": "45Sc", "quadrupole_coupling_size_MHz": 1.64, "highest_NQR_line_MHz": 0.351}, "Ag1": {"Vzz_1e21_V_per_m2": 6.92, "asymmetry": 0.0}, "Ag2": {"Vzz_1e21_V_per_m2": -3.59, "asymmetry": 0.0}, "In": {"Vzz_1e21_V_per_m2": 9.75, "asymmetry": 0.0, "Vzz_axis": "along c (towards a neighbouring Ag)", "isotope": "115In", "quadrupole_coupling_size_MHz": 182, "highest_NQR_line_MHz": 30.3}}}, "ground_state": {"method": "r²SCAN", "program": "dft", "energy_above_hull_meV_per_atom": 77, "magnetic_order": "none"}, "notes_on_the_results": {"notes": ["By Löwdin's projections, In's p orbital along the axis of Vzz holds 0.96 electrons, and the two across it 1.05 each on average. These counts move charge from anions to cations, so they compare only between sites with like neighbours, and to about 0.03 electron. In our tests an imbalance of under 0.2 electron followed the gradient poorly.", "At Sc, Ag1 and Ag2, a coarser mesh of k-points may change the gradient by up to a quarter, or by 0.04 × 10²¹ V/m² where it is small."]}, "run_times": {"this_property": ["r²SCAN single point with electric field gradients (7 atoms, 3,136 k-points): 8 s on 16 vCPUs (AMD EPYC).", "r²SCAN single point with electric field gradients (7 atoms, 1,568 k-points): 34 s on 4 vCPUs (Intel Xeon).", "r²SCAN single point (7 atoms, 864 k-points): 31 s on 4 vCPUs (Intel Xeon).", "Together these used 6.5 vCPU-minutes."]}}